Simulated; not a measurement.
{"formula": "NaTl2AlF6", "space_group": "R-3m", "property": "refractive index and optical absorption", "method": {"name": "r²SCAN by independent particles, moved to HSE06's gap, without excitons, local fields, phonons or spin–orbit coupling", "program": "dft", "known_error": "In our tests on 54 crystals with direct gaps over 1.2 eV, it missed the refractive index measured below the gap by 3% on average, while Abbe numbers were about a quarter too high, and absorption near the edge was often only half the measured."}, "notes": ["If p, d or f levels of Tl form a band edge, spin–orbit coupling mixes them, which can brighten a weak or forbidden transition, though not one that parity forbids.", "The onsets share the error of HSE06's gap. In our tests on ten halides of Tl or Pb, HSE06 without spin–orbit coupling missed the measured gap by 0.3 eV on average, either way.", "In our tests on five halides of Tl or Pb, HSE06's gap with the coupling was 0.4 to 1.0 eV narrower than the measured one.", "Coordinates of k are in the reciprocal axes of the conventional cell.", "The remaining notes are on the crystal's structure and ground state.", "Without spin–orbit coupling, the gap in r²SCAN of a halide of Tl or Pb is typically about 10% too narrow.", "With spin–orbit coupling a gap in r²SCAN is usually too narrow, so it needn't be nearer the real one than the gap without."], "caution": "Some of these results are doubtful; see the notes after them.", "values": {"refractive_index_at_long_wavelengths": 1.69, "electronic_permittivity": 2.84, "refractive_index_at_589_nm": 1.71, "refractive_index_at_589_nm_by_polarisation": {"across c": 1.72, "along c": 1.7}, "birefringence_at_long_wavelengths": 0.015, "birefringence_at_589_nm": 0.017, "abbe_number": 37, "onset_of_direct_absorption_at_1_per_μm_eV": 6.02, "onset_above_band_gap_eV": 0.06, "onset_of_direct_absorption_at_10_per_μm_eV": 6.05, "direct_absorption_at_589_nm_per_μm": 0, "efficiency_of_an_ideal_solar_cell_0.5_μm_thick_by_direct_absorption_percent": 0.0}, "structure": {"cell": {"a": 5.933, "c": 29.359}, "sites": [["Na", "6c", 0, 0, 0.0975], ["Tl", "6c", 0, 0, 0.2193], ["Tl", "6c", 0, 0, 0.3713], ["Al", "3a", 0, 0, 0], ["Al", "3b", 0, 0, 0.5], ["F", "18h", 0.1446, 0.8554, 0.5355], ["F", "18h", 0.1432, 0.8568, 0.9636]], "relaxed_in": "r²SCAN", "starting_structure": "a calculated one from the Open Quantum Materials Database"}, "ground_state": {"method": "r²SCAN", "program": "dft", "energy_above_hull_meV_per_atom": 20, "magnetic_order": "none"}, "notes_on_the_results": {"notes": ["Every transition is moved up by 0.74 eV, which makes the least direct gap 6.02 eV, as in HSE06. The band gap in HSE06 is 5.96 eV, and without phonons nothing is absorbed between the two.", "The transition across r²SCAN's least direct gap, at the zone-boundary point k = (0.5, 0, 0.5), is forbidden or nearly so: its Kane energy 2|p|²/m is under 0.01 eV. The first transition at that point whose mean Kane energy is 1 eV or more lies 0.16 eV higher. But absorption is strong just above that gap, so the transition across the least direct gap doesn't describe the edge.", "The polarisations' onsets lie close together: their spread, from where one reaches 1 per μm to where all do, is 0.02 eV.", "Up to 13 eV, the mean ε₂, smoothed by 0.1 eV, has peaks of 2.8 at 6.6 eV, 4.4 at 8.1 eV and 4.2 at 9.4 eV.", "Spin–orbit coupling, which is left out, narrows the least direct gap by 0.27 eV, and may move the onsets by as much.", "The remaining notes are on the crystal's structure and ground state.", "The crystal lies 20 meV per atom above another structure of this formula, one from Alexandria in space group Fm-3m."]}, "run_times": {"this_property": ["HSE06 single point with band energies (20 atoms, 25 k-points, bands at 3 k-points): 35 s on 16 vCPUs (Intel Xeon).", "r²SCAN single point with independent-particle optics (20 atoms, 64 k-points, 143 bands, k·p interpolation between the k-points): 62 s on 4 vCPUs (Intel Xeon).", "r²SCAN single point with independent-particle optics (20 atoms, 64 k-points, 1 k-point for the optics, 40 empty bands): 24 s on 4 vCPUs (Intel Xeon).", "Together these used 15 vCPU-minutes."]}}